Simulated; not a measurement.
{"formula": "Co5Pt7", "space_group": "Cm", "property": "magnetic ground state among collinear orders", "method": {"name": "r²SCAN", "program": "our DFT code", "known_error": "On metals of V to Ni other than oxides and halides in our tests, it told rightly whether a magnet has a net moment or is an antiferromagnet in 82 of 96, made strong magnets' net moments 14% too large on average, and gave moments to 13 of 22 that have no magnetic order. Its competing phases and elements may have used one too. Put on one zero, their energies agreed within 0.13 meV per atom in nine of ten, but about one magnetic run in fifty ended in another state."}, "notes": ["The moments are spins alone, and a site's is that within a sphere whose radius is about 0.4 of its atom's shortest bond.", "A label such as Co1 counts that element's sites, in the structure's order.", "The values with spin–orbit coupling rest on a further run, with no atom moved and the spins started along c. All the others leave it out.", "Moments that are too large can reverse the polarisation's sign, as they do in iron.", "r²SCAN puts the magnetic metals Cr, Fe and Co too low in energy beside many of their compounds, so one that has been made can seem unstable, most of all where that element is among its competing phases.", "In our tests r²SCAN made most magnetic metals' net moments too large, a few by over half. A weak moment can be several times too large, and even a large one may not be real."], "caution": "Some of these results are doubtful; see the notes after them.", "structure": {"cell": {"a": 11.295, "b": 3.819, "c": 8.528, "beta": 116.19}, "sites": [["Co", "2a", 0, 0, 0], ["Co", "2a", 0.0718, 0, 0.7607], ["Co", "2a", 0.1746, 0, 0.5193], ["Co", "2a", 0.4141, 0, 0.7548], ["Co", "2a", 0.8354, 0, 0.517], ["Pt", "2a", 0.2523, 0, 0.2719], ["Pt", "2a", 0.3373, 0, 0.0049], ["Pt", "2a", 0.504, 0, 0.5255], ["Pt", "2a", 0.5885, 0, 0.2692], ["Pt", "2a", 0.6544, 0, -0.004], ["Pt", "2a", 0.7564, 0, 0.7538], ["Pt", "2a", 0.9193, 0, 0.2638]], "relaxed_in": "r²SCAN", "starting_structure": "a calculated one from the Alexandria database"}, "values": {"magnetic_order": "ferromagnetic", "kind_of_order_is_decided_in_this_method": true, "net_moment_μB_per_formula_unit": 12.59, "magnetisation_T": 0.89, "site_moments_μB": {"Co1": 2.23, "Co2": 2.14, "Co3": 2.2, "Co4": 2.14, "Co5": 2.2, "Pt1": 0.3, "Pt2": 0.33, "Pt3": 0.37, "Pt4": 0.3, "Pt5": 0.35, "Pt6": 0.4, "Pt7": 0.27}, "spin_polarisation_at_fermi_level_percent": -42, "with_spin_orbit": {"sizes_of_spin_moments_μB": {"Co": 2.17, "Pt": {"from": 0.25, "to": 0.38}}, "net_spin_moment_μB_per_formula_unit": 12.43}, "without_it_on_the_same_k_points": {"sizes_of_spin_moments_μB": {"Co": 2.18, "Pt": {"from": 0.27, "to": 0.4}}, "net_spin_moment_μB_per_formula_unit": 12.59}, "list_of_orders": [{"order": "parallel spins", "energy_meV_per_magnetic_atom": 0}, {"order": "spins opposed in none of the Co1–Co2 pairs at 2.51 Å, none of the Co3–Co4 pairs at 2.56 Å, none of the Co2–Co3 pairs at 2.77 Å and all of the Co1–Co3 pairs at 3.97 Å", "energy_meV_per_magnetic_atom": 20}, {"order": "spins opposed in none of the Co1–Co2 pairs at 2.51 Å, none of the Co3–Co4 pairs at 2.56 Å, all of the Co2–Co3 pairs at 2.77 Å and all of the Co1–Co3 pairs at 3.97 Å", "energy_meV_per_magnetic_atom": 59}, {"order": "spins opposed in all of the Co1–Co2 pairs at 2.51 Å, none of the Co3–Co4 pairs at 2.56 Å, none of the Co2–Co3 pairs at 2.77 Å and none of the Co1–Co3 pairs at 3.97 Å", "energy_meV_per_magnetic_atom": 85}]}, "ground_state": {"method": "r²SCAN", "program": "our DFT code", "energy_above_hull_meV_per_atom": 44}, "repeats": [{"of": "relaxation and ground state", "report": ["It gave no result. It was stopped before it finished."], "run_times": {"this_calculation": ["VASP, r²SCAN single point (12 atoms, 30 k-points, spin-polarised, light settings): 11 min on 4 vCPUs (AMD EPYC).", "VASP, r²SCAN single point, 29 runs: from 18 min (12 atoms, 240 k-points, light settings) to 3.8 h (12 atoms, 240 k-points, spin-polarised, light settings) on 16 vCPUs, summing to 59 h.", "The learned potential PET-OMat, finite-difference Hessian to precondition DFT's relaxation, 2 runs (12 atoms): 9 to 10 s each on 4 vCPUs.", "VASP, r²SCAN relaxation (12 atoms, 120 k-points, spin-polarised, 5 steps): 1.9 h on 16 vCPUs (Intel Xeon).", "VASP, r²SCAN relaxation (12 atoms, 288 k-points, spin-polarised, 2 steps): 75 min on 32 vCPUs (Intel Xeon).", "Together these used 1015 vCPU-hours."]}}], "notes_on_the_results": {"notes": ["By their coarse meshes of k-points, the list's energies can be several meV off.", "The polarisation is averaged over about 0.1 eV, and is negative since it favours the minority spin.", "This is the lowest state found from 43 collinear starts. The list's distances and energies, per Co, are from rougher runs with fewer k-points, on the structure relaxed from parallel spins. With the two compared states relaxed and with the full k-points, the best other state lies 20 meV per Co higher. The list leaves out further states, from +66 up."]}}